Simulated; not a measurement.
{"formula": "Mn3B7O13Br", "space_group": "F-43c", "property": "lattice thermal conductivity", "of": {"temperature_K": 300}, "method": {"name": "harmonic phonons by finite displacements in r²SCAN+U", "program": "Our DFT code for the forces and phonopy 4.13 for the interpolation, with our own scripts for the force constants and sums", "known_error": "In our tests of r²SCAN, 11 of 136 crystals with a measured structure had an imaginary mode, and in 7 crystals whose lowest mode was at 20i to 73i cm⁻¹, VASP's lay within 9 cm⁻¹ of it."}, "notes": ["Its magnetic state has less symmetry than its space group, as has any distortion that comes with it, which can split modes, and where it makes two kinds of one named point, the softer is listed.", "The remaining notes are on the crystal's structure and ground state.", "A real form can lie above another if it is made at high pressure or temperature. DFT can also misrank two forms, as r²SCAN puts rutile above anatase, and hcp Co above bcc.", "In our tests on oxides of divalent Mn or Ni, the gap in r²SCAN with a U was mostly too narrow, by up to 1.8 eV.", "r²SCAN+U can choose the wrong magnetic order, or give one to a crystal that really has none."], "caution": "Some of these results are doubtful; see the notes after them.", "values": {"conductivity_W_per_m_K": null}, "structure": {"cell": {"a": 12.272}, "sites": [["Mn", "24c", 0, 0.25, 0.25], ["B", "24d", 0.25, 0, 0], ["B", "32e", 0.0796, 0.0796, 0.0796], ["O", "8a", 0, 0, 0], ["O", "96h", 0.0219, 0.0943, 0.1799], ["Br", "8b", 0.25, 0.25, 0.25]], "relaxed_in": "r²SCAN+U (U = 1.7 eV on Mn)", "starting_structure": "a calculated one from the Materials Project"}, "ground_state": {"method": "r²SCAN+U", "program": "our DFT code", "energy_above_hull_meV_per_atom": 8, "magnetic_order": "antiferromagnetic"}, "notes_on_the_results": {"notes": ["No conductivity was calculated, since the Boltzmann equation needs every phonon to be real.", "There are imaginary modes at 4 of the 4 wavevectors that were calculated. The lowest calculated mode is 46i cm⁻¹ at Γ. It has 80% of its kinetic energy on Mn and 16% on Br. Mn moves furthest. So the crystal would distort at 0 K, unless zero-point motion prevents it. Heat can make such a structure stable, which harmonic phonons can't show.", "The remaining notes are on the crystal's structure and ground state.", "The crystal lies 8 meV per atom above another structure of this formula, one from the Materials Project in space group Pca2_1."]}, "run_times": {"this_property": ["Our DFT code, r²SCAN+U single point, 219 runs (spin-polarised): from 19 s (48 atoms, 32 k-points) to 2.0 min (96 atoms, 16 k-points) on 16 vCPUs, summing to 3.6 h.", "Our DFT code, PBEsol+U single point (48 atoms, 3×3×3 k-mesh, spin-polarised): 11 s on 16 vCPUs (AMD EPYC).", "Our DFT code, PBEsol+U relaxation, 2 runs (48 atoms, spin-polarised): 18 s (3×3×3 k-mesh, 6 steps) and 42 s (108 k-points, 2 steps) on 16 vCPUs (AMD EPYC).", "Our DFT code, PBEsol+U single point with band energies, 2 runs (48 atoms, 108 k-points, spin-polarised): 56 s (bands at 25 k-points) and 67 s (bands at 43 k-points) on 16 vCPUs (AMD EPYC).", "Our DFT code, PBEsol+U DFPT permittivity and Born charges with their ground state (48 atoms, 3×3×3 k-mesh, further k-points of its own for the field's response, spin-polarised): 3.6 min on 16 vCPUs (Intel Xeon).", "phonopy, phonon spectrum and thermal properties from given force constants (48 atoms): 22 s on 4 vCPUs (AMD EPYC).", "phonopy, phonon density of states from given force constants (48 atoms): 9 s on 4 vCPUs (AMD EPYC).", "Together these used 59 vCPU-hours."]}}